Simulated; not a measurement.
{"formula": "Sr7Ca2Al3O12F3", "space_group": "P1", "property": "electric field gradients and quadrupole couplings", "method": {"name": "r²SCAN", "program": "dft", "known_error": "In our tests on 74 crystals, 83 quadrupole couplings of various elements lay typically 10% from the measured ones, and within 25% four times in five, though small ones can be far off."}, "notes": ["The gradients are for atoms at rest. Vzz is the tensor's principal value of largest size. A coupling is the size of eQVzz/h, for the isotope's tabulated quadrupole moment Q (Stone, IAEA, INDC(NDS)-0833, 2021). A site's number counts its element's sites in the structure's order.", "The remaining notes are on the crystal's structure and ground state.", "The gap in r²SCAN is typically 20 to 30% too narrow, by our tests."], "caution": "Some of these results are doubtful; see the notes after them.", "structure": {"cell": {"a": 6.671, "b": 7.239, "c": 17.315, "alpha": 82.13, "beta": 89.27, "gamma": 63.03}, "sites": [["Sr", "1a", 0, 0, 0], ["Sr", "1a", 0.0033, 1.0014, 0.4964], ["Sr", "1a", 0.1072, 0.442, 0.0276], ["Sr", "1a", 0.221, 0.8863, 0.8055], ["Sr", "1a", 0.337, 0.3307, 0.3297], ["Sr", "1a", 0.3342, 0.3339, 0.8315], ["Sr", "1a", 0.4459, 0.7768, 0.358], ["Sr", "1a", 0.444, 0.4407, 0.5262], ["Sr", "1a", 0.5578, 0.2179, 0.1382], ["Sr", "1a", 0.6667, 0.6641, 0.1654], ["Sr", "1a", 0.668, 0.6681, 0.6638], ["Sr", "1a", 0.7754, 0.1101, 0.6928], ["Sr", "1a", 0.7732, 0.7744, 0.8617], ["Sr", "1a", 0.8913, 0.554, 0.4701], ["Ca", "1a", 0.1123, 0.1105, 0.1928], ["Ca", "1a", 0.2172, 0.2167, 0.64], ["Ca", "1a", 0.5495, 0.5474, 0.9739], ["Ca", "1a", 0.8892, 0.8853, 0.304], ["Al", "1a", 0.1675, 0.6636, 0.1655], ["Al", "1a", 0.1661, 0.666, 0.6651], ["Al", "1a", 0.4945, 0.997, 0.0012], ["Al", "1a", 0.5018, 0.9984, 0.4974], ["Al", "1a", 0.8317, 0.3314, 0.8323], ["Al", "1a", 0.8392, 0.3328, 0.3296], ["O", "1a", 0.0005, 0.708, 0.7475], ["O", "1a", 0.0439, 0.6204, 0.5846], ["O", "1a", 0.0958, 0.1, 0.3404], ["O", "1a", 0.14, 0.4273, 0.1797], ["O", "1a", 0.1959, 0.9009, 0.6504], ["O", "1a", 0.2412, 0.2276, 0.4844], ["O", "1a", 0.288, 0.7074, 0.2467], ["O", "1a", 0.3274, 0.0408, 0.0839], ["O", "1a", 0.3327, 0.6223, 0.082], ["O", "1a", 0.3736, 0.9513, 0.9204], ["O", "1a", 0.4215, 0.4316, 0.6792], ["O", "1a", 0.4745, 0.7651, 0.511], ["O", "1a", 0.5265, 0.2308, 0.9857], ["O", "1a", 0.5711, 0.5607, 0.8207], ["O", "1a", 0.6172, 0.0394, 0.5808], ["O", "1a", 0.6695, 0.9595, 0.4143], ["O", "1a", 0.6768, 0.3704, 0.4129], ["O", "1a", 0.7187, 0.2872, 0.2488], ["O", "1a", 0.7505, 0.763, 0.0156], ["O", "1a", 0.8031, 0.0988, 0.8454], ["O", "1a", 0.8642, 0.5701, 0.3161], ["O", "1a", 0.9119, 0.8974, 0.1543], ["O", "1a", 0.9487, 0.3716, 0.9155], ["O", "1a", 0.9991, 0.2923, 0.7491], ["F", "1a", 0.1615, 0.6719, 0.4123], ["F", "1a", 0.1725, 0.6598, 0.9174], ["F", "1a", 0.4912, 0.0031, 0.7469], ["F", "1a", 0.5032, 0.9979, 0.2485], ["F", "1a", 0.8319, 0.3295, 0.082], ["F", "1a", 0.8427, 0.3284, 0.5831]], "relaxed_in": "r²SCAN", "starting_structure": "a calculated one from the Materials Project"}, "values": {"sites": {"Sr1": {"Vzz_1e21_V_per_m2": 4.73, "asymmetry": 0.03, "isotope": "87Sr", "quadrupole_coupling_size_MHz": 34.9, "highest_NQR_line_MHz": 5.82}, "Sr2": {"Vzz_1e21_V_per_m2": 4.71, "asymmetry": 0.36, "isotope": "87Sr", "quadrupole_coupling_size_MHz": 34.7, "highest_NQR_line_MHz": 5.72}, "Sr3": {"Vzz_1e21_V_per_m2": -1.53, "asymmetry": 0.74, "isotope": "87Sr", "quadrupole_coupling_size_MHz": 11.3, "highest_NQR_line_MHz": 1.79}, "Sr4": {"Vzz_1e21_V_per_m2": 1.99, "asymmetry": 0.65, "isotope": "87Sr", "quadrupole_coupling_size_MHz": 14.7, "highest_NQR_line_MHz": 2.36}, "Sr5": {"Vzz_1e21_V_per_m2": 4.74, "asymmetry": 0.19, "isotope": "87Sr", "quadrupole_coupling_size_MHz": 35.0, "highest_NQR_line_MHz": 5.81}, "Sr6": {"Vzz_1e21_V_per_m2": 4.75, "asymmetry": 0.19, "isotope": "87Sr", "quadrupole_coupling_size_MHz": 35.1, "highest_NQR_line_MHz": 5.83}, "Sr7": {"Vzz_1e21_V_per_m2": -2.13, "asymmetry": 0.88, "isotope": "87Sr", "quadrupole_coupling_size_MHz": 15.7, "highest_NQR_line_MHz": 2.44}, "Sr8": {"Vzz_1e21_V_per_m2": 5.04, "asymmetry": 0.24, "isotope": "87Sr", "quadrupole_coupling_size_MHz": 37.1, "highest_NQR_line_MHz": 6.16}, "Sr9": {"Vzz_1e21_V_per_m2": -2.2, "asymmetry": 0.24, "isotope": "87Sr", "quadrupole_coupling_size_MHz": 16.2, "highest_NQR_line_MHz": 2.69}, "Sr10": {"Vzz_1e21_V_per_m2": 4.76, "asymmetry": 0.28, "isotope": "87Sr", "quadrupole_coupling_size_MHz": 35.1, "highest_NQR_line_MHz": 5.81}, "Sr11": {"Vzz_1e21_V_per_m2": 4.99, "asymmetry": 0.12, "isotope": "87Sr", "quadrupole_coupling_size_MHz": 36.8, "highest_NQR_line_MHz": 6.13}, "Sr12": {"Vzz_1e21_V_per_m2": 2.1, "asymmetry": 0.56, "isotope": "87Sr", "quadrupole_coupling_size_MHz": 15.5, "highest_NQR_line_MHz": 2.51}, "Sr13": {"Vzz_1e21_V_per_m2": 5.11, "asymmetry": 0.25, "isotope": "87Sr", "quadrupole_coupling_size_MHz": 37.7, "highest_NQR_line_MHz": 6.25}, "Sr14": {"Vzz_1e21_V_per_m2": 2.16, "asymmetry": 0.33, "isotope": "87Sr", "quadrupole_coupling_size_MHz": 15.9, "highest_NQR_line_MHz": 2.63}, "Ca1": {"Vzz_1e21_V_per_m2": 2.53, "asymmetry": 0.52, "isotope": "43Ca", "quadrupole_coupling_size_MHz": 2.49, "highest_NQR_line_MHz": 0.519}, "Ca2": {"Vzz_1e21_V_per_m2": 1.52, "asymmetry": 0.56, "isotope": "43Ca", "quadrupole_coupling_size_MHz": 1.5, "highest_NQR_line_MHz": 0.311}, "Ca3": {"Vzz_1e21_V_per_m2": 1.88, "asymmetry": 0.51, "isotope": "43Ca", "quadrupole_coupling_size_MHz": 1.85, "highest_NQR_line_MHz": 0.386}, "Ca4": {"Vzz_1e21_V_per_m2": 1.97, "asymmetry": 0.1, "isotope": "43Ca", "quadrupole_coupling_size_MHz": 1.94, "highest_NQR_line_MHz": 0.415}, "Al1": {"Vzz_1e21_V_per_m2": -1.71, "asymmetry": 0.32, "Vzz_axis": "at 48° to its shortest bond (to O)", "isotope": "27Al", "quadrupole_coupling_size_MHz": 6.08, "highest_NQR_line_MHz": 1.79}, "Al2": {"Vzz_1e21_V_per_m2": -1.61, "asymmetry": 0.17, "Vzz_axis": "at 47° to its shortest bond (to O)", "isotope": "27Al", "quadrupole_coupling_size_MHz": 5.71, "highest_NQR_line_MHz": 1.7}, "Al3": {"Vzz_1e21_V_per_m2": -1.56, "asymmetry": 0.28, "Vzz_axis": "at 49° to its shortest bond (to O)", "isotope": "27Al", "quadrupole_coupling_size_MHz": 5.52, "highest_NQR_line_MHz": 1.63}, "Al4": {"Vzz_1e21_V_per_m2": -1.56, "asymmetry": 0.15, "Vzz_axis": "at 47° to its shortest bond (to O)", "isotope": "27Al", "quadrupole_coupling_size_MHz": 5.55, "highest_NQR_line_MHz": 1.66}, "Al5": {"Vzz_1e21_V_per_m2": -1.61, "asymmetry": 0.15, "Vzz_axis": "at 47° to its shortest bond (to O)", "isotope": "27Al", "quadrupole_coupling_size_MHz": 5.72, "highest_NQR_line_MHz": 1.71}, "Al6": {"Vzz_1e21_V_per_m2": -1.75, "asymmetry": 0.15, "Vzz_axis": "at 49° to its shortest bond (to O)", "isotope": "27Al", "quadrupole_coupling_size_MHz": 6.19, "highest_NQR_line_MHz": 1.85}, "O1": {"Vzz_1e21_V_per_m2": -2.22, "asymmetry": 0.34, "isotope": "17O", "quadrupole_coupling_size_MHz": 1.37, "highest_NQR_line_MHz": 0.404}, "O2": {"Vzz_1e21_V_per_m2": -1.85, "asymmetry": 0.52, "isotope": "17O", "quadrupole_coupling_size_MHz": 1.15, "highest_NQR_line_MHz": 0.328}, "O3": {"Vzz_1e21_V_per_m2": -1.85, "asymmetry": 0.35, "isotope": "17O", "quadrupole_coupling_size_MHz": 1.15, "highest_NQR_line_MHz": 0.336}, "O4": {"Vzz_1e21_V_per_m2": -2.78, "asymmetry": 0.23, "isotope": "17O", "quadrupole_coupling_size_MHz": 1.72, "highest_NQR_line_MHz": 0.51}, "O5": {"Vzz_1e21_V_per_m2": -2.37, "asymmetry": 0.28, "isotope": "17O", "quadrupole_coupling_size_MHz": 1.47, "highest_NQR_line_MHz": 0.434}, "O6": {"Vzz_1e21_V_per_m2": -1.72, "asymmetry": 0.6, "isotope": "17O", "quadrupole_coupling_size_MHz": 1.07, "highest_NQR_line_MHz": 0.301}, "O7": {"Vzz_1e21_V_per_m2": -1.78, "asymmetry": 0.3, "isotope": "17O", "quadrupole_coupling_size_MHz": 1.1, "highest_NQR_line_MHz": 0.325}, "O8": {"Vzz_1e21_V_per_m2": -2.36, "asymmetry": 0.13, "isotope": "17O", "quadrupole_coupling_size_MHz": 1.46, "highest_NQR_line_MHz": 0.437}, "O9": {"Vzz_1e21_V_per_m2": -2.43, "asymmetry": 0.22, "isotope": "17O", "quadrupole_coupling_size_MHz": 1.51, "highest_NQR_line_MHz": 0.448}, "O10": {"Vzz_1e21_V_per_m2": -1.9, "asymmetry": 0.37, "isotope": "17O", "quadrupole_coupling_size_MHz": 1.17, "highest_NQR_line_MHz": 0.343}, "O11": {"Vzz_1e21_V_per_m2": -1.86, "asymmetry": 0.55, "isotope": "17O", "quadrupole_coupling_size_MHz": 1.15, "highest_NQR_line_MHz": 0.327}, "O12": {"Vzz_1e21_V_per_m2": -2.09, "asymmetry": 0.42, "isotope": "17O", "quadrupole_coupling_size_MHz": 1.29, "highest_NQR_line_MHz": 0.376}, "O13": {"Vzz_1e21_V_per_m2": -2.44, "asymmetry": 0.33, "isotope": "17O", "quadrupole_coupling_size_MHz": 1.51, "highest_NQR_line_MHz": 0.444}, "O14": {"Vzz_1e21_V_per_m2": -1.84, "asymmetry": 0.6, "isotope": "17O", "quadrupole_coupling_size_MHz": 1.14, "highest_NQR_line_MHz": 0.322}, "O15": {"Vzz_1e21_V_per_m2": -1.84, "asymmetry": 0.65, "isotope": "17O", "quadrupole_coupling_size_MHz": 1.14, "highest_NQR_line_MHz": 0.32}, "O16": {"Vzz_1e21_V_per_m2": -2.53, "asymmetry": 0.32, "isotope": "17O", "quadrupole_coupling_size_MHz": 1.56, "highest_NQR_line_MHz": 0.46}, "O17": {"Vzz_1e21_V_per_m2": -2.37, "asymmetry": 0.26, "isotope": "17O", "quadrupole_coupling_size_MHz": 1.47, "highest_NQR_line_MHz": 0.435}, "O18": {"Vzz_1e21_V_per_m2": -1.77, "asymmetry": 0.44, "isotope": "17O", "quadrupole_coupling_size_MHz": 1.1, "highest_NQR_line_MHz": 0.318}, "O19": {"Vzz_1e21_V_per_m2": -1.8, "asymmetry": 0.39, "isotope": "17O", "quadrupole_coupling_size_MHz": 1.11, "highest_NQR_line_MHz": 0.324}, "O20": {"Vzz_1e21_V_per_m2": -2.1, "asymmetry": 0.43, "isotope": "17O", "quadrupole_coupling_size_MHz": 1.3, "highest_NQR_line_MHz": 0.377}, "O21": {"Vzz_1e21_V_per_m2": -2.65, "asymmetry": 0.22, "isotope": "17O", "quadrupole_coupling_size_MHz": 1.64, "highest_NQR_line_MHz": 0.487}, "O22": {"Vzz_1e21_V_per_m2": -1.9, "asymmetry": 0.2, "isotope": "17O", "quadrupole_coupling_size_MHz": 1.18, "highest_NQR_line_MHz": 0.35}, "O23": {"Vzz_1e21_V_per_m2": -1.85, "asymmetry": 0.61, "isotope": "17O", "quadrupole_coupling_size_MHz": 1.15, "highest_NQR_line_MHz": 0.323}, "O24": {"Vzz_1e21_V_per_m2": -2.46, "asymmetry": 0.3, "isotope": "17O", "quadrupole_coupling_size_MHz": 1.53, "highest_NQR_line_MHz": 0.45}, "F1": {"Vzz_1e21_V_per_m2": -1.04, "asymmetry": 0.31}, "F2": {"Vzz_1e21_V_per_m2": -1.05, "asymmetry": 0.27}, "F3": {"Vzz_1e21_V_per_m2": -1.0, "asymmetry": 0.26}, "F4": {"Vzz_1e21_V_per_m2": -1.38, "asymmetry": 0.38}, "F5": {"Vzz_1e21_V_per_m2": -1.4, "asymmetry": 0.45}, "F6": {"Vzz_1e21_V_per_m2": -1.02, "asymmetry": 0.2}}}, "ground_state": {"method": "r²SCAN", "program": "dft", "energy_above_hull_meV_per_atom": 11, "magnetic_order": "none"}, "notes_on_the_results": {"notes": ["By Löwdin's projections, Al1's p orbital along the axis of Vzz holds 0.46 electrons, and the two across it 0.44 each on average; Al5's p orbital along the axis of Vzz holds 0.46 electrons, and the two across it 0.44 each on average; Al6's p orbital along the axis of Vzz holds 0.46 electrons, and the two across it 0.44 each on average. These counts move charge from anions to cations, so they compare only between sites with like neighbours, and to about 0.03 electron. In our tests an imbalance of under 0.2 electron followed the gradient poorly.", "Where the asymmetry is near 1, Vzz's sign and axis say little."]}, "run_times": {"this_property": ["r²SCAN single point with electric field gradients (54 atoms, 60 k-points): 58 s on 16 vCPUs (AMD EPYC).", "r²SCAN single point (54 atoms, 60 k-points): 83 s on 16 vCPUs (AMD EPYC).", "Together these used 38 vCPU-minutes."]}}